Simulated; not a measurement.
{"formula": "Mg3Ge6P8", "space_group": "P4_332", "property": "relaxed structure and formation energy", "method": {"name": "r²SCAN", "program": "dft", "known_error": "On compounds other than oxides and halides in our tests, it missed measured formation enthalpies by 0.06 eV per atom and volumes by 1.6% on average. Its competing phases and elements may have used any of our builds. Put on one zero, their energies agreed within 0.13 meV per atom in nine of ten, but about one magnetic run in fifty ended in another state."}, "notes": ["A learned potential took the relaxation's first steps, and DFT finished it. No distortion of lower symmetry was looked for, except any that an order of spins or orbitals brings, so the crystal may be unstable against one.", "The hull is built from a list of measured and predicted phases of these elements, in the same method. Most of those were relaxed by a learned potential and then loosely by DFT, which in a few left the potential's cell as it was.", "A label such as Mg1 counts that element's sites, in the structure's order.", "The formation energy is relative to hcp Mg, diamond Ge and black P (measured enthalpies usually start from red P or else from white P, which lies higher).", "Our list of phases has no other structure of this formula, so none was compared.", "The gap in r²SCAN is typically 20 to 30% too narrow, by our tests."], "values": {"formation_energy_eV_per_atom": -0.275, "energy_above_hull_meV_per_atom": 34, "cohesive_energy_eV_per_atom": 3.54, "band_gap_eV": 1.88, "gap_is_direct": false, "least_direct_gap_eV": 1.92, "density_g_per_cm3": 3.32, "volume_Å3_per_atom": 22.24, "magnetic_order": "none", "dimensions_of_bonding": 3, "is_polar": false, "nearest_neighbours_Å": {"Ge–P": 2.3, "Mg–P": 2.53}, "neighbours": {"Mg1": "6 P at 2.83 Å [MgP₆ octahedron, angles 81 to 95°]", "Mg2": "4 P (3 at 2.53 and 1 at 2.67 Å) [MgP₄ tetrahedron]", "Ge": "3 P (1 at 2.30, 1 at 2.31 and 1 at 2.41 Å) and 1 Ge at 2.40 Å [GeP₃, with angles of 108, 117 and 121°]", "P1": "3 Ge at 2.41 Å and 1 Mg at 2.67 Å", "P2": "2 Ge at 2.30 and 2.31 Å and 2 Mg at 2.53 and 2.83 Å"}, "shortest_distances_of_other_pairs_Å": {"Mg–Ge": 3.74}, "lowest_mixture_of_other_formulas": [{"formula": "MgP4", "space_group": "P2_1/c", "share_of_atoms": 0.529, "formation_energy_eV_per_atom": -0.399, "structure_is_from": "the Materials Project"}, {"formula": "Ge", "share_of_atoms": 0.353}, {"formula": "Mg3P2", "space_group": "Ia-3", "share_of_atoms": 0.118, "formation_energy_eV_per_atom": -0.824, "structure_is_from": "the Materials Project"}], "energy_above_that_mixture_meV_per_atom": 34}, "structure": {"cell": {"a": 11.479}, "sites": [["Mg", "4a", 0.125, 0.125, 0.125], ["Mg", "8c", 0.4879, 0.4879, 0.4879], ["Ge", "24e", 0.0432, 0.3194, 0.4184], ["P", "8c", 0.3536, 0.3536, 0.3536], ["P", "24e", 0.1048, 0.1339, 0.3709]], "relaxed_in": "r²SCAN", "before_relaxation": {"source": "a calculated one from the Open Quantum Materials Database", "space_group": "P4_332", "cell": {"a": 11.513}, "sites": [["Mg", "4a", 0.125, 0.125, 0.125], ["Mg", "8c", 0.4868, 0.4868, 0.4868], ["Ge", "24e", 0.0405, 0.3196, 0.4172], ["P", "8c", 0.3529, 0.3529, 0.3529], ["P", "24e", 0.1015, 0.1328, 0.3686]]}}, "notes_on_the_results": {"notes": ["Through its 6 P, Mg1 shares corners with 6 Mg (Mg–P–Mg 131°) and 12 Ge. Through its 4 P, Mg2 shares corners with 3 Mg (Mg–P–Mg 131°) and 9 Ge. Through its 3 P, Ge shares corners with 5 Mg and 4 Ge (Ge–P–Ge 93 to 100°).", "No moments survive from a start with parallel spins.", "The band gap is indirect, from a point near k = (0.22, 0.22, 0.22) to a point near k = (0.5, 0.49, 0.47). At their nearest, the two edges' k-points lie 0.25 Å⁻¹ apart. The least direct gap lies at a point near k = (0.47, 0.45, 0.45). Here k is in the reciprocal axes of the conventional cell."]}, "run_times": {"relaxation_and_ground_state": ["The learned potential PET-MAD, first guess at the structure, which DFT may not use (68 atoms): 32 s on 4 vCPUs (Intel Xeon).", "r²SCAN single point, 2 runs (68 atoms): 11 s (32 k-points) and 12 s (2×2×2 k-mesh, spin-polarised) on 16 vCPUs (AMD EPYC).", "r²SCAN relaxation (68 atoms, 2×2×2 k-mesh, 5 steps): 12 s on 16 vCPUs (AMD EPYC).", "r²SCAN single point with band energies, 3 runs (68 atoms, 2×2×2 k-mesh): from 16 s (bands at 9 k-points) to 81 s (bands at 15 k-points) on 16 vCPUs, summing to 2.4 min.", "Together these used 50 vCPU-minutes."]}}